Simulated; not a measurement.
{"material": "amorphous Si₆₆Zr₁₉La₁₅ oxynitride with 16% N", "nominal_atomic_percent": {"La": 5.39, "N": 10.25, "O": 53.81, "Si": 23.72, "Zr": 6.83}, "how_its_cells_were_made": "The learned potential PET-MAD-S 1.6 cooled 6 melts of about 101 atoms (starting temperature 3800 to 4200 K) at 83 to 92 K/ps, with its pressure corrected to DFT's, to 45% of their starting temperature, and then to 300 K in a few ps. VASP, in r²SCAN+rVV10 without spin, then relaxed each glass's atoms and volume at 0 K. Springs kept the hot anions from pairing. So fast a quench leaves more disorder than a real glass has, and the composition may really crystallise or unmix.", "cell": "Number 1 of 6. One cell's values scatter about the glass's.", "atoms_in_the_cell": {"La": 6, "N": 10, "O": 54, "Si": 23, "Zr": 7}, "structure": {"method": "A learned potential's quench, last relaxed in r²SCAN+rVV10 by our DFT code.", "cubic_cell_side_angstrom": 11.079, "positions_angstrom": {"La": [[1.54, 9.23, 1.45], [7.41, 5.67, 6.64], [3.22, 3.25, 3.83], [1.82, 7.62, 5.87], [9.07, 0.52, 1.94], [10.55, 1.7, 9.54]], "N": [[4.84, 1.88, 6.75], [1.64, 11.01, 5.97], [3.39, 3.56, 8.6], [3.35, 0.73, 4.21], [10.18, 0.34, 7.31], [7.67, 7.17, 1.91], [9.46, 9.31, 1.05], [8.29, 10.18, 5.56], [4.7, 10.1, 8.07], [3.86, 8.98, 5.85]], "O": [[3.39, 1.19, 9.92], [8.95, 8.24, 4.0], [3.14, 7.6, 7.93], [0.07, 3.11, 6.23], [0.86, 10.59, 3.24], [10.17, 6.3, 2.96], [2.54, 6.95, 0.88], [10.76, 9.14, 5.73], [4.5, 6.65, 4.51], [11.03, 4.87, 0.34], [10.32, 2.31, 0.98], [1.46, 5.21, 7.26], [5.87, 0.2, 5.18], [3.4, 5.22, 2.53], [7.64, 6.23, 9.01], [6.06, 4.97, 2.31], [1.05, 4.51, 2.86], [5.72, 0.42, 0.55], [0.27, 10.84, 10.91], [5.69, 4.38, 7.27], [2.36, 7.59, 3.49], [8.83, 4.39, 1.77], [9.94, 3.69, 4.0], [10.92, 6.93, 8.44], [2.21, 5.58, 9.85], [3.44, 4.0, 5.87], [5.23, 7.67, 9.12], [3.52, 9.29, 10.7], [9.91, 9.19, 9.37], [7.93, 5.67, 4.18], [7.29, 8.37, 10.62], [4.72, 2.1, 2.16], [4.9, 7.36, 2.11], [0.58, 3.68, 9.01], [6.6, 2.78, 4.66], [7.04, 10.8, 3.04], [2.76, 3.4, 0.21], [7.23, 2.32, 1.6], [8.89, 0.33, 10.58], [9.67, 4.89, 7.39], [1.24, 8.25, 10.18], [5.28, 2.87, 10.69], [9.55, 1.32, 4.83], [0.97, 1.94, 4.12], [0.14, 5.56, 5.22], [9.14, 3.75, 10.22], [9.39, 6.87, 10.93], [5.9, 6.22, 11.08], [5.71, 7.57, 6.68], [3.6, 10.05, 2.04], [8.7, 7.58, 6.54], [0.94, 9.32, 7.85], [7.67, 1.49, 6.68], [6.17, 8.79, 4.35]], "Si": [[1.94, 4.47, 8.68], [8.64, 6.84, 3.27], [1.68, 0.39, 4.3], [3.71, 2.78, 10.12], [9.18, 8.7, 5.55], [0.01, 4.69, 6.65], [8.94, 0.55, 6.23], [6.26, 1.74, 5.88], [10.87, 5.05, 3.67], [0.28, 10.36, 6.75], [8.51, 8.0, 0.62], [4.36, 3.5, 7.12], [6.14, 6.44, 1.6], [0.19, 8.39, 8.99], [10.69, 2.47, 4.83], [3.67, 6.75, 3.02], [6.97, 10.19, 4.53], [4.56, 8.45, 7.62], [6.58, 7.1, 9.87], [5.06, 8.0, 5.22], [9.81, 3.8, 0.65], [9.89, 10.12, 10.7], [5.79, 2.02, 0.91]], "Zr": [[3.13, 7.43, 10.05], [9.7, 5.63, 9.47], [4.58, 10.71, 10.02], [3.78, 0.0, 6.32], [1.9, 5.05, 0.94], [4.79, 0.12, 2.82], [7.44, 3.87, 3.07]]}}, "density": {"method": "The volume that VASP's r²SCAN+rVV10 gave after the learned potential's quench.", "known_error": "It was 4% from the measured density (root mean square) in 45 oxide glasses and dense films.", "g_per_cm3": 3.81}, "thermal_conductivity": {"method": "Calculated by the harmonic theory of Allen and Feldman, in r²SCAN+rVV10 without spin, by our plane-wave PAW DFT code. That relaxed the cell's atoms again at its volume, to 0.003 eV/Å, and found its force constants by perturbation theory, at 500 eV and Γ. They were interpolated to 4×4×4 wavevectors, with the long-ranged forces of the Born charges. A mode's diffusivity sums its couplings to the others by the heat flux, and we gave that sum's delta function a Gaussian's standard deviation of 1.4 meV, which is four spacings of the lower half of the modes. The modes have Bose–Einstein statistics, and the structure is frozen at every temperature. Anharmonicity, the long free paths of sound waves, any electrons' heat and a film's interfaces are left out.", "known_error": "It usually reads low, and it failed its check on films. For about 55 bulk oxide glasses at room temperature, it gave a median 0.8 of the measured value, and 0.65 to 1.1 for eight in ten. About a quarter of those were measured as diffusivities, which we multiplied by our own heat capacities. For 19 oxide and nitride films the median was 0.8 too, but that range was 0.5 to 1.6, and it predicted the changes between one laboratory's films no better than assuming none. In–Zn and In–Ga–Zn oxides read 0.45 to 0.75, and no oxide of Hf or Zr could be checked. Other temperatures are nearly unchecked, and the cold values can be much lower still, as Si₃N₄'s was at 100 K.", "at_300_k_w_per_m_k": 0.729, "along_x_y_and_z_at_300_k_w_per_m_k": [0.7, 0.722, 0.765], "by_temperature_w_per_m_k": {"100 K": 0.366, "150 K": 0.504, "200 K": 0.602, "250 K": 0.674, "300 K": 0.729, "400 K": 0.804, "500 K": 0.851, "600 K": 0.881}}, "dielectric_response": {"method": "Perturbation theory in r²SCAN+rVV10 by our DFT code, on a shifted 2×2×2 mesh, with the ions' part from the harmonic modes at Γ. One soft mode can dominate that part in a cell.", "known_error": "These weren't themselves checked against measurements. In 356 oxide cells both constants were a median 2% above those of a method in VASP, whose static constant erred by about 25% against measured oxides. That one was 1.6 to 1.8 times too high for five of nine films with much La or Zr, and only 0.4 to 0.6 of the four highest measured constants, those of Nb₂O₅, SrTa₂O₆, LaLuO₃ and a bismuth borate.", "electronic_dielectric_constant": 3.28, "static_dielectric_constant": 11.5, "mean_born_charges_e": {"La": 4.08, "N": -2.38, "O": -2.01, "Si": 3.29, "Zr": 4.61}}, "run_times": ["r²SCAN+rVV10 relaxation, perturbation theory with a field and Allen–Feldman sums in our DFT code (100 atoms): 473 s on 16 vCPUs (AMD EPYC)."]}